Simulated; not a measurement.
{"formula": "Ni6CuSb", "space_group": "P-6m2", "property": "magnetic ground state among collinear orders", "method": {"name": "r²SCAN", "program": "dft", "known_error": "On metals of V to Ni other than oxides and halides in our tests, it told rightly whether a magnet has a net moment or is an antiferromagnet in 82 of 96, made strong magnets' net moments 14% too large on average, and gave moments to 13 of 22 that have no magnetic order. Its competing phases and elements may have used any of our builds. Put on one zero, their energies agreed within 0.13 meV per atom in nine of ten, but about one magnetic run in fifty ended in another state."}, "notes": ["The moments are spins alone, and a site's is that within a sphere whose radius is about 0.4 of its atom's shortest bond.", "A label such as Ni1 counts that element's sites, in the structure's order.", "The values with spin–orbit coupling rest on a further run, with no atom moved and the spins started along c. All the others leave it out.", "Plain r²SCAN's moments in the antiferromagnetic metals that we tested were about right where the measured ones are large, but 1 to 2 μB too high where those are about 2 μB or less. Plain r²SCAN also gives moments, small or large, to many metals that have no magnetic order."], "caution": "Some of these results are doubtful; see the notes after them.", "values": {"magnetic_order": "antiferromagnetic", "kind_of_order_is_decided_in_this_method": false, "net_moment_μB_per_formula_unit": 0.0, "site_moments_μB": {"Ni1": [0.44, -0.44, 0.38, -0.38], "Ni2": [0.39, -0.39, 0.3, -0.3]}, "with_spin_orbit": {"sizes_of_spin_moments_μB": {"Ni": {"from": 0.29, "to": 0.42}}}, "without_it_on_the_same_k_points": {"sizes_of_spin_moments_μB": {"Ni": {"from": 0.29, "to": 0.42}}}, "list_of_orders": [{"order": "parallel spins", "energy_meV_per_magnetic_atom": 0}, {"order": "the ground state's order (spins opposed in none of the Ni1–Ni2 pairs at 2.52 Å and 1/3 of the Ni2–Ni2 pairs at 2.56 Å)", "energy_meV_per_magnetic_atom": 0.5}, {"order": "spins opposed in half of the Ni1–Ni2 pairs at 2.52 Å and none of the Ni2–Ni2 pairs at 2.56 Å (0.2 μB on Ni)", "energy_meV_per_magnetic_atom": 8.4}]}, "structure": {"cell": {"a": 5.125, "c": 4.107}, "sites": [["Ni", "3j", 0.5082, 0.4918, 0], ["Ni", "3k", 0.8332, 0.1668, 0.5], ["Cu", "1a", 0, 0, 0], ["Sb", "1d", "1/3", "2/3", 0.5]], "relaxed_in": "r²SCAN", "starting_structure": "a calculated one from the Alexandria database"}, "ground_state": {"method": "r²SCAN", "program": "dft", "energy_above_hull_meV_per_atom": 64}, "notes_on_the_results": {"notes": ["By their coarse meshes of k-points, the list's energies can be several meV off.", "The magnetic order is undecided, since the lowest states are too close to rank with confidence. One of them has a net moment of 2.0 μB per formula unit, and the values are for another. Spins are parallel out to 2.51 Å, and opposed in 1/3 of the Ni2–Ni2 pairs at 2.56 Å and in 2/3 of the Ni1–Ni1 pairs at 2.69 Å. DFT often gives a metal weak moments that the real one lacks, so this one's may not be real.", "This is the lowest state found from 14 collinear starts. The list's distances and energies, per Ni, are from rougher runs with fewer k-points, on the structure relaxed from parallel spins. With the two compared states relaxed and with the full k-points, this state lies 1.3 meV per Ni below parallel spins. The list leaves out the state without moments, which lies at +12.6.", "In its magnetic order, a distortion strains the crystal by up to 0.3% and shifts atoms by up to 0.01 Å, which is averaged out in the structure that is given."]}}